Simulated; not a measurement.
{"what": "Modifying a surface, as before an etch: OH replaced by F, on hydroxylated monoclinic HfO₂(001), with 7.6 bridging OH per nm²", "coverage": "4 exchanges in the cell, which is 3.8 per nm², or 1 for each (1×1) cell of the unreconstructed face", "series": "The coverage changes, through 1, 2, 4, 6 and 8 in the cell.", "method": "Plane-wave PAW DFT in our DFT code, with a smooth cutoff centred on 570 eV, a Γ-centred 2×2 mesh, a dipole correction, and Gaussian smearing of 0.02 eV, extrapolated to zero. Slabs and gases were relaxed in r²SCAN+rVV10. RPBE, rev-vdW-DF2 and HSE06 are single points on the r²SCAN+rVV10 structures and lattice, and of those only rev-vdW-DF2 has dispersion. The cell keeps the untreated lattice, so a modified layer can be strained. Energies have no zero-point, thermal or spin–orbit terms, and none is a barrier. Each slab's energy had a search for lower electronic states, spin-polarised ones included (a lighter one in HSE06). Each gas is the lowest of a few shapes, in each functional's own lowest spin, which needn't be the measured ground state.", "starting_surface": "Hf₃₂H₁₆O₇₂, over 105.5 Å². The slab was cut from the bulk crystal, with 4 trilayers, of which the lowest is held. Water was split on it, at places that were sought with the learned potential PET-MAD and ranked in r²SCAN+rVV10. Its back has the same ending, which is held too.", "search": "Basin hopping with short anneals, on the learned potentials PET-MAD-XS and PET-MAD-S (1.6), which have no spin, tried 7,734 structures, with the added atoms on the surface, in its bonds and beneath it. The lowest structures on like materials, from other starting surfaces and with other added elements were also tried here, first on a learned potential. The surface's own atoms could move, but none was added or lost beyond the exchange, which fixes only the net composition. A structure didn't count if a molecule had come off (but for a hydride that hydrogen bonds hold), if two like added atoms had bonded, if one lay among the held atoms, or if it stood over 6 Å above the starting top. DFT calculated 16 of them and relaxed 11, with PET-MAD-S choosing the optimiser's steps. The lowest in this cell needn't be the real surface's form, nor one that it can reach.", "known_errors": "This surface's values haven't been checked against measurements. On elemental metals, r²SCAN+rVV10 overbound 14 measured adatoms by a mean 12% of their bonds (0.41 eV), and RPBE erred by 5%. Against nine measured enthalpies of reactions among main-group gases, the bare electronic energies were off by a mean 2% (0.16 eV) in r²SCAN+rVV10, 8% in RPBE, 5% in rev-vdW-DF2 and 2% in HSE06. Against four of tungsten's fluorides, which also lack spin–orbit coupling, r²SCAN+rVV10 overbound by a mean 7% (0.9 eV). Removal energies haven't been checked against measurements, and aren't etch rates. They can jump by several eV between coverages, with how well the hole heals. Of about 1,600 whose remaining atoms another calculation also reached, a fifth were over 10% lower with the rest in its lowest known form. RPBE's removal energies can be far below the others'. In one test each on Si, TiN and HfO₂, relaxing the slabs in RPBE at its own volume raised them by 1, 5 and 19% (up to 0.65 eV), which closed under a fifth of that difference. A second search, twice as hard and from another seed, ended over 0.05 eV a cell above or below the first in 3 of 78 plain overlayers, and in 33 of 76 rebuilt layers. Those 33 differed by a median 3% of the mean reaction energy (0.04 eV), and four by over 10%. On the same structures and one k-point, VASP differed from our DFT code by a mean 0.7% in both 173 reaction energies (0.01 eV) and 100 removal energies (0.03 eV).", "lowest_structure_in_r²SCAN+rVV10": "The added atoms lie on the surface, and break none of its back bonds.", "reaction_energies_eV (negative is downhill)": [{"reaction": "OH(surface) + HF(g) → F(surface) + H₂O(g)", "mean_from_the_starting_surface": {"r²SCAN+rVV10": -0.45, "RPBE": -0.55, "rev-vdW-DF2": -0.42, "HSE06": -0.47}, "methods_on_its_sign": "they agree", "mean_from_2_to_4_in_the_cell": {"r²SCAN+rVV10": -0.44, "RPBE": -0.54, "rev-vdW-DF2": -0.41, "HSE06": -0.45}}, {"reaction": "OH(surface) + 1/2 F₂(g) → F(surface) + 1/2 O₂(g) + 1/2 H₂(g)", "mean_from_the_starting_surface": {"r²SCAN+rVV10": -0.78, "RPBE": -0.89, "rev-vdW-DF2": -0.7, "HSE06": -0.76}, "methods_on_its_sign": "they agree"}], "the_modified_layer": {"about": "All in r²SCAN+rVV10, as means over each group. For the surface's own atoms, two numbers are the values before and after the modification. Bonds are judged by distance. A back bond joins two of the starting surface's atoms, other than H and terminal groups, and counts as broken once it's 25% longer or another atom has gone into it. ICOHP (more negative for a stronger covalent bond, and not a bond energy) and the bond order ICOBI come from our DFT code's own, still provisional projection, and compare only between bonds of the same elements. Bader's charges are left out where their basins are in doubt. Löwdin's depend on the projection, and show only trends.", "added_atoms": [{"atoms": "4 F, bonded to 2 Hf", "height_over_those_Å": 1.26, "Bader_charge_e": -0.77, "Löwdin_charge_e": -0.46, "F–Hf": {"length_Å": 2.129, "ICOHP_eV": -3.89, "ICOBI": 0.39}}], "lowest_and_highest_added_atom_over_the_starting_top_Å": [-0.55, -0.55], "mean_distance_to_the_nearest_like_added_atom_Å": {"F": 5.09}, "the_surface's_atoms": [{"atoms": "8 Hf, bonded to 1 F of the added atoms", "rise_Å": 0.0, "Bader_charge_e": [2.71, 2.72], "change_of_Löwdin_charge_e": 0.05, "back_bonds_an_atom": {"before": 6.5, "kept": 5.5, "lost_in_the_exchange": 1.0}, "kept_back_bonds": {"to": "O", "length_Å": [2.123, 2.121], "ICOHP_eV": [-4.76, -4.78], "ICOBI": [0.584, 0.59]}}], "broken_back_bonds_in_the_cell": 0}, "levels_eV": {"about": "The edges are the highest filled and lowest empty levels on the mesh, from the vacuum over the top face. The whole slab's are often states of its untreated back. They are a thin slab's, which may be surface states, and aren't the bulk's ionisation energy or electron affinity.", "edges": {"r²SCAN+rVV10": {"before": {"whole_slab": [-7.09, -2.26]}, "after": {"whole_slab": [-7.87, -3.04]}}, "HSE06": {"before": {"whole_slab": [-7.82, -1.85]}, "after": {"whole_slab": [-8.62, -2.64]}}}, "rise_of_the_vacuum_level_over_the_held_atoms'_potential": {"r²SCAN+rVV10": 0.78, "RPBE": 0.75, "rev-vdW-DF2": 0.76, "HSE06": 0.79}}, "other_structures": {"others_that_r²SCAN+rVV10_relaxed_to_within_0.01_to_0.2_eV_a_cell": 3, "some_with_other_sites_or_bonds (which needn't be the next lowest)": [{"r²SCAN+rVV10_energy_above_this_one_eV_a_cell": 0.67, "added_atoms": "4 F bonded to 2 Hf. Broken bonds of the surface's own: 1."}]}, "structure": {"about": "Relaxed in r²SCAN+rVV10, in Cartesian Å, and without its 76 deepest atoms.", "cell": [[10.179, 0.0, 0.0], [0.0, 10.368, 0.0], [0.0, 0.0, 31.0]], "added": ["F 2.90 3.85 12.93", "F 7.99 3.85 12.93", "F 2.90 9.04 12.93", "F 7.99 9.04 12.93"], "others": ["H 1.08 5.02 12.77", "H 1.08 10.20 12.77", "H 6.17 5.02 12.77", "H 6.17 10.20 12.77", "O 2.37 1.28 12.70", "O 2.37 6.47 12.70", "O 7.46 1.28 12.70", "O 7.46 6.47 12.70", "O 0.46 4.39 12.34", "O 0.46 9.58 12.34", "O 5.55 4.39 12.34", "O 5.55 9.58 12.34", "Hf 3.74 0.23 11.79", "Hf 8.83 0.23 11.79", "Hf 3.74 5.42 11.79", "Hf 8.83 5.42 11.79", "Hf 1.66 2.76 11.55", "Hf 6.75 7.94 11.55", "Hf 1.66 7.94 11.55", "Hf 6.75 2.76 11.55", "O 10.09 1.75 11.25", "O 5.00 1.75 11.25", "O 10.09 6.93 11.25", "O 5.00 6.93 11.25", "O 3.18 9.13 10.45", "O 8.26 3.94 10.45", "O 3.18 3.94 10.45", "O 8.26 9.13 10.45", "O 2.72 1.28 10.17", "O 7.81 1.28 10.17", "O 2.72 6.46 10.17", "O 7.81 6.46 10.17", "O 0.87 8.69 9.63", "O 0.87 3.50 9.63", "O 5.95 8.69 9.63", "O 5.95 3.50 9.63"]}, "run_times": ["r²SCAN+rVV10 relaxation of the starting surface in our DFT code, with other functionals' single points (120 atoms): 681 s on 16 vCPUs (AMD EPYC).", "r²SCAN+rVV10 relaxations of a gas in our DFT code, with other functionals' single points, 5 runs (2 to 3 atoms): 29 to 1,851 s each on 8 vCPUs (AMD EPYC).", "relaxations with the treatment undone, on the learned potential PET-MAD-S (1.6): 417 s on 16 vCPUs (AMD EPYC).", "HSE06 single points in our DFT code, from r²SCAN+rVV10's states, 2 runs (116 to 120 atoms): 49 to 62 s each on one H200.", "basin hopping on the learned potentials PET-MAD-XS and PET-MAD-S (1.6), 2 runs (116 atoms): 1,167 to 1,572 s each on 16 vCPUs (AMD EPYC, Intel Xeon).", "r²SCAN+rVV10 relaxations of a coverage's candidates in our DFT code, with other functionals' single points (116 atoms): 5,450 s on 16 vCPUs (Intel Xeon).", "relaxations with a learned potential, and not DFT, 2 runs (116 atoms): 2 to 3 s each on one shared H100.", "a look for atoms to remove, on the learned potential PET-MAD-S (1.6): 2 s on 16 vCPUs (Intel Xeon)."]}